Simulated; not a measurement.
{"formula": "KRhTe2", "space_group": "R-3m", "property": "spin–orbit splittings at the band edges", "method": {"name": "r²SCAN with spin–orbit coupling", "program": "dft", "known_error": "In our tests on 11 semiconductors with no atom heavier than tellurium, r²SCAN's split-off energies were typically 5% under the measured ones (in Carrier and Wei, arXiv:cond-mat/0403409), while its gaps are usually too narrow, and its spin splittings have had only one test against measurement (Sakano et al., arXiv:1205.3005)."}, "notes": ["The bands, and so the gap, were made self-consistent with spin–orbit coupling, with no atom moved.", "The crystal has an inversion, which with time reversal keeps every level twofold, so no band's spins are split.", "Coordinates of k are in the reciprocal axes of the conventional cell.", "The remaining notes are on the crystal's structure and ground state.", "Without spin–orbit coupling, a narrow gap in r²SCAN+rVV10 of a compound of Sb, Te, Hg or Tl can be too wide as well as too narrow.", "With spin–orbit coupling a gap in r²SCAN+rVV10 is usually too narrow, so it needn't be nearer the real one than the gap without."], "caution": "The crystal's structure or ground state is in some doubt; see the notes after the results.", "values": {"r²SCAN_gap_without_the_coupling_eV": 0.75, "r²SCAN_gap_with_the_coupling_eV": 0.42, "valence_top_at": "Γ", "conduction_bottom_at": "near k = (0.25, 0, 0.86)", "valence_spin_splitting_meV": 0, "valence_spin_splitting_coefficient_α_eV_Å": 0, "conduction_spin_splitting_meV": 0, "conduction_spin_splitting_coefficient_α_eV_Å": 0}, "structure": {"cell": {"a": 4.088, "c": 22.895}, "sites": [["K", "3a", 0, 0, 0], ["Rh", "3b", 0, 0, 0.5], ["Te", "6c", 0, 0, 0.2233]], "relaxed_in": "r²SCAN+rVV10", "starting_structure": "a calculated one from the Alexandria database"}, "ground_state": {"method": "r²SCAN+rVV10", "program": "dft", "energy_above_hull_meV_per_atom": 21, "magnetic_order": "none"}, "notes_on_the_results": {"notes": ["Without the coupling, the valence edge at Γ has three levels within 296 meV. With it, the second pair of levels there lies 239 meV lower than the first, and the third 1.11 eV lower. The closest fit to one threefold level has a split-off energy of 957 meV. That doesn't count as a value, since without the coupling another level lies 942 meV lower, and the coupling here may be strong enough to mingle the two.", "Without the coupling, the conduction edge isn't a threefold level that lies clear of the other bands, so it gets no split-off energy.", "The remaining notes are on the crystal's structure and ground state.", "Another structure of this formula, one from Alexandria in space group P-3m1, lies 16 meV per atom below the crystal."]}, "run_times": {"this_property": ["r²SCAN single point, 2 runs (4 atoms): 5 s (100 k-points) and 7 s (392 k-points) on 4 vCPUs (Intel Xeon).", "r²SCAN single point with band energies, 2 runs (4 atoms, 242 k-points): 9 s (bands at 16 k-points) and 14 s (bands at 151 k-points) on 4 vCPUs (Intel Xeon).", "r²SCAN+SOC single point with band energies (4 atoms, 196 k-points, with a search for the band edges over many further k-points): 8 s on 16 vCPUs (Intel Xeon).", "Together these used 4.5 vCPU-minutes."]}}